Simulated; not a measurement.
{"formula": "Mn2Rh3Ir2", "space_group": "C2/m", "property": "orbital make-up of the electronic states", "method": {"name": "r²SCAN, with Löwdin's projections of the states", "program": "our DFT code", "known_error": "In our tests on 61 crystals, our DFT code and VASP agreed within 0.05 eV on a centre and 1 point on a share nine times in ten, but another choice of orbitals often changes a share by 10 to 60% of itself, and typically moves a centre by 0.1 eV, or by 0.3 for an early metal's d and 0.7 for a metal's p."}, "notes": ["Our DFT code projects the states on free atoms' orbitals, made orthogonal by Löwdin's method, and our own script averages over energy, so counts and shares are approximate.", "A shell's centre is the mean energy of the middle 80% of its filled states, over all its element's atoms, and its marks are the means around their 10% and 90% points. Its count includes its share of the bonds, so a formally empty shell has one too.", "Energies are from the Fermi level, and states are counted down to −12 eV. A shell may have gaps between its marks, so its centre is a mean and needn't be a level. Weight in a distant band can pull a mark far out, and the centre too.", "Densities of states are of both spins, and are converged to about 5%, except beside narrow peaks and in dips. Those at the Fermi level are averaged over about 0.1 eV, so beside a steep edge they take in its tail.", "The rest of the states lies in shells that aren't named, such as most elements' outer s, or in no orbital, as between the atoms. Most metals' empty p shells aren't projected on, so their neighbours' counts and shares take in part of that weight.", "These states are calculated without spin–orbit coupling, which would split Ir 5d.", "The remaining notes are on the crystal's structure and ground state.", "r²SCAN can give a metal moments that are too large, or that the real one lacks, and can choose the wrong order."], "values": {"filled_shells": {"Mn 3d": {"electrons_per_atom": 5.5, "centre_eV": -2.96, "lower_mark_eV": -5.2, "upper_mark_eV": -1.0}, "Rh 4d": {"electrons_per_atom": 8.2, "centre_eV": -3.0, "lower_mark_eV": -5.4, "upper_mark_eV": -0.7}, "Ir 5d": {"electrons_per_atom": 7.9, "centre_eV": -3.45, "lower_mark_eV": -5.8, "upper_mark_eV": -0.8}}, "states_at_the_fermi_level_per_eV_per_atom": 0.84, "mean_states_per_eV_per_atom_in_ranges_from_the_fermi_level": {"−1.5 to 0 eV": 1.13, "−0.3 to 0 eV": 0.93, "0 to 0.3 eV": 0.77, "0 to 1.5 eV": 0.77}, "shares_at_the_fermi_level_percent": {"Rh 4d": 47, "Ir 5d": 29, "Mn 3d": 14, "the rest": 9}, "states_at_the_fermi_level_per_eV_per_atom_of_its_element": {"Mn 3d": 0.42, "Rh 4d": 0.92, "Ir 5d": 0.86}}, "structure": {"cell": {"a": 8.542, "b": 3.77, "c": 6.061, "beta": 98.11}, "sites": [["Mn", "4i", 0.4303, 0, 0.2814], ["Rh", "2a", 0, 0, 0], ["Rh", "4i", 0.2858, 0, 0.8556], ["Ir", "4i", 0.1392, 0, 0.4302]], "relaxed_in": "r²SCAN", "starting_structure": "a calculated one from the Alexandria database"}, "ground_state": {"method": "r²SCAN", "program": "our DFT code", "energy_above_hull_meV_per_atom": 40, "magnetic_order": "antiferromagnetic"}, "notes_on_the_results": {"notes": ["Within 1.5 eV of the Fermi level the density of states, per eV and atom and averaged over about 0.1 eV, is highest (1.33) at the lower end of that range. Within 1.5 eV of the Fermi level it is lowest (0.41) at +1.30 eV."]}, "run_times": {"this_property": ["Our DFT code, r²SCAN single point with density of states (14 atoms, 10×10×10 k-mesh, 19×19×19 k-mesh for the density of states, spin-polarised): 3.8 min on 16 vCPUs (AMD EPYC)."]}}